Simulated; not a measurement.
{"formula": "TmAc2ScS6", "space_group": "P2_1/c", "property": "refractive index and optical absorption", "method": {"name": "r²SCAN by independent particles, moved to HSE06's gap, without excitons, local fields, phonons or spin–orbit coupling", "program": "our DFT code", "known_error": "We have no test with 4f electrons held in the core, and in our tests on 54 other crystals with direct gaps over 1.2 eV, it missed the refractive index measured below the gap by 3% on average."}, "notes": ["The 4f electrons of Tm are held in the core, so every transition from or to them is missing, and the real crystal can absorb light below these onsets.", "The onsets share the error of HSE06's gap. In our tests on six semiconductors with 4f electrons in the core, HSE06's gap was narrower than the measured one, mostly an edge of absorption, by 0.35 eV on average and by up to 0.6.", "The remaining notes are on the crystal's structure and ground state.", "Tm is calculated as trivalent, with its 4f electrons held in the core, so their moment and levels are left out. Its PAW file is pslibrary's, regenerated with an added f projector that was set by agreement with VASP.", "Tm's empty 4f level may really lie below the conduction band, and narrow the gap.", "The gap in r²SCAN is usually too narrow, unless a real 4f level lies inside it.", "The ground state's values with spin–orbit coupling are our DFT code's without it, plus the changes that VASP finds in r²SCAN, since our DFT code can't add it with our PAW files that hold 4f electrons in the core."], "structure": {"cell": {"a": 6.805, "b": 7.369, "c": 11.996, "beta": 124.31}, "sites": [["Tm", "2a", 0, 0, 0], ["Sc", "2d", 0.5, 0, 0.5], ["Ac", "4e", 0.2778, 0.0855, 0.7504], ["S", "4e", 0.1468, 0.0286, 0.255], ["S", "4e", 0.2452, 0.6889, 0.054], ["S", "4e", 0.3731, 0.1965, 0.0553]], "relaxed_in": "r²SCAN", "starting_structure": "a calculated one from the Alexandria database"}, "values": {"refractive_index_at_long_wavelengths": 2.44, "electronic_permittivity": 5.96, "refractive_index_at_589_nm": 2.58, "refractive_index_at_589_nm_by_polarisation": {"at 56° from a": 2.57, "at 21° from c": 2.57, "along b": 2.6}, "birefringence_at_long_wavelengths": 0.025, "birefringence_at_589_nm": 0.033, "abbe_number": 13, "onset_of_direct_absorption_at_1_per_μm_eV": 3.29, "onset_above_band_gap_eV": 0.16, "onset_of_direct_absorption_at_10_per_μm_eV": 3.66, "direct_absorption_at_589_nm_per_μm": 0, "efficiency_of_an_ideal_solar_cell_0.5_μm_thick_by_direct_absorption_percent": 2.4}, "ground_state": {"method": "r²SCAN", "program": "our DFT code", "energy_above_hull_meV_per_atom": 0, "magnetic_order_without_4f_moments": "none"}, "notes_on_the_results": {"notes": ["Every transition is moved up by 0.65 eV, which makes the least direct gap 3.13 eV, as in HSE06. That is also its band gap.", "The transition across r²SCAN's least direct gap, at Γ, is weak: its Kane energy 2|p|²/m is 0.35 eV, as a mean over polarisations. The first transition at that point whose mean Kane energy is 1 eV or more lies 0.35 eV higher.", "Some polarisation reaches 1 per μm at 3.21 eV, and at 3.37 eV all of them do, a spread of 0.16 eV. The first polarisation lies along b and the last perpendicular to the bc plane, 90° apart.", "Up to 10 eV, the mean ε₂, smoothed by 0.1 eV, has a peak of 8.3 at 6.9 eV.", "Sunlight (AM1.5G) offers 1.3 mA/cm² above the band gap of 3.13 eV, of which a film 500 nm thick on a mirror, with no reflection at its front, absorbs 0.9. With only the radiative loss of a perfect absorber with that gap, a film's efficiency would be 2.4%."]}, "run_times": {"this_property": ["Our DFT code, HSE06 single point with band energies (20 atoms, 18 k-points, bands at 7 k-points): 7.6 min on 32 vCPUs (AMD EPYC).", "Our DFT code, r²SCAN single point with independent-particle optics, 2 runs (20 atoms, 36 k-points): 29 s (1 k-point for the optics, 103 empty bands) and 9.1 min (159 empty bands, k·p interpolation between the k-points) on 4 vCPUs (AMD EPYC).", "Together these used 4.7 vCPU-hours."]}}